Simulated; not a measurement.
{"formula": "SrZn2Si2", "space_group": "P2_1/m", "property": "optical response and colour of a metal", "method": {"name": "r²SCAN", "program": "dft", "known_error": "In our tests on 21 metals, its reflectance near 633 nm missed the measured one by 4 percentage points in the median, but by 19 to 28 in copper, TiN and AuAl₂, and in an earlier test by 38 in VN."}, "notes": ["The spectrum is that of independent particles, without local fields or spin–orbit coupling. The free electrons' damping isn't calculated, but taken as 0.1 eV. The transitions between bands are smeared by 0.1 eV, and their lifetimes, which would smooth peaks and dips, are left out.", "A reflectance is a flat surface's at normal incidence, and the colour is that of its mirror reflection in daylight. They and ε are means over polarisations. The film is free-standing and has that mean ε, and the sunlight is AM1.5G. The sphere is far smaller than the wavelength, and a value for a range is a mean over photon energy. The dip is the lowest clear local minimum from 390 to 750 nm, and its place is only rough.", "The lowest plasmon is taken as the first energy at which ε₁ rises through zero with an ε₂ under 2, or under 5 if that zero is sharp. The strongest peak of energy loss can lie far higher. Over 8 eV ε₁ often grazes zero, so the plasmon can be many eV wide, and another zero could have counted. Its energy hasn't been tested against measurement."], "structure": {"cell": {"a": 4.239, "b": 4.277, "c": 10.514, "beta": 91.2}, "sites": [["Sr", "2e", 0.2382, 0.25, 0.2535], ["Zn", "2e", 0.2913, 0.25, 0.8676], ["Zn", "2e", 0.7469, 0.25, 0.5004], ["Si", "2e", 0.2533, 0.25, 0.6336], ["Si", "2e", 0.7977, 0.25, 1.0002]], "relaxed_in": "r²SCAN", "starting_structure": "a guess, made by putting other elements into another crystal's structure, and relaxing or resizing it with learned potentials"}, "values": {"unscreened_plasma_energy_of_free_electrons_eV": 3.44, "least_unscreened_plasma_energy_over_polarisations_eV": 1.43, "polarisation_of_plasmon_and_onset": "in the direction in which the crystal conducts best", "lowest_plasmon_eV": 13.76, "interband_onset_eV": null, "reflectance_percent": {"450 nm": 57, "550 nm": 49, "633 nm": 48, "650 nm": 48}, "permittivity_at_633_nm": {"ε1": 14, "ε2": 18}, "dip_in_reflectance": {"wavelength_nm": 740, "reflectance_percent": 48}, "interband_ε2": {"0.5 eV": 43, "0.75 eV": 34, "1 eV": 22, "1.25 eV": 13, "1.5 eV": 14, "2 eV": 19, "3 eV": 25, "5 eV": 7.1}, "colour_CIELAB": {"L*": 76, "a*": 2, "b*": -7, "C*": 7}, "sunlight_absorbed_by_an_opaque_piece_percent": 47, "daylight_through_a_10_nm_film_percent": 20, "width_of_hyperbolic_range_eV": 0.01, "absorption_of_a_small_sphere_in_water_um2_per_um3": {"400 to 700 nm": 8.9, "700 to 1350 nm": 4.9}, "mean_interband_ε2_from_800_to_2500_nm": 24}, "ground_state": {"method": "r²SCAN", "program": "dft", "energy_above_hull_meV_per_atom": 41, "magnetic_order": "none"}, "notes_on_the_results": {"notes": ["The free electrons' plasma energy is 3.44 eV (4.9 along b, 3.0 along a and 1.4 perpendicular to the ab plane). The plasmon is given for light polarised in the direction in which the crystal conducts best. That polarisation's ε₁ first rises through zero at 1.59 eV, but with an ε₂ of 15 that is too damped to count as a plasmon. The lowest zero that is sharp, or has little loss, is the plasmon at 13.76 eV.", "Up to 8 eV, the mean ε₂ of the transitions between bands has a local peak of 28 at 2.8 eV. For light polarised in the direction in which the crystal conducts best, the ε₂ of the transitions between bands is already over 1 at 0.3 eV, the lowest energy that is looked at, so no onset is given. A clear window, in which it stays under 1 just above the plasmon, is looked for only where the plasmon lies under 5 eV.", "At 633 nm, depending on the polarisation, the reflectance runs from 45 to 52%, a contrast of 7 points.", "The absorption of a small sphere of it in water has no strong, clear peak between 0.5 and 5 eV, but rises to 66 μm² per μm³ by 5 eV. The sphere's plasmon needs ε₁ near −3.5 and a small ε₂.", "From 0.3 eV, the lowest energy that is looked at, to 1.58 eV, ε₁ is negative for one polarisation and positive for another, and that is the widest of several such stretches. But to count as hyperbolic it has to be larger in size than ε₂ in both, and no such range is 0.05 eV wide. Within that stretch it comes nearest at 0.36 eV, where ε is −113 + 108i along b and 19 + 19i perpendicular to the ab plane.", "The remaining notes are on the crystal's structure and ground state.", "The crystal lies 41 meV per atom above another structure of this formula, one built by analogy with a form of SrZn₂Ge₂, in space group I4/mmm."]}, "run_times": {"this_property": ["r²SCAN single point with independent-particle optics (10 atoms, 280 k-points, 70-point k-mesh for the optics, 109 bands, k·p interpolation between the k-points): 91 s on 4 vCPUs (Intel Xeon)."]}}